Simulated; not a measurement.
{"formula": "SrFeNiP2", "space_group": "I-4m2", "property": "plasma frequency and Fermi velocity", "method": {"name": "r²SCAN", "program": "The DFT code and BoltzTraP2 26.3.1", "known_error": "In our tests on 28 metals, its plasma frequencies missed the measured ones by 13% in the median and were mostly too high, most of all in the magnets Fe and FeSn, at 1.7 and 2.6 times the measured."}, "notes": ["BoltzTraP2 interpolated the bands from 207 irreducible k-points. The sums over the Fermi surface are at 300 K, without spin–orbit coupling, averaged over magnetic domains. The plasma frequency is Drude's, unscreened. All electrons are taken to have one mean free path λ, which isn't calculated. Correlations that make electrons heavier are left out.", "These are the figures of the magnetic order that is given, and can change much with that order.", "The remaining notes are on the crystal's structure and ground state.", "r²SCAN can give a metal moments that are too large, or that the real one lacks, and can choose the wrong order."], "structure": {"cell": {"a": 3.858, "c": 11.53}, "sites": [["Sr", "2a", 0, 0, 0], ["Fe", "2c", 0, 0.5, 0.25], ["Ni", "2d", 0, 0.5, 0.75], ["P", "4e", 0, 0, 0.3496]], "relaxed_in": "r²SCAN", "starting_structure": "a calculated one from the Alexandria database"}, "values": {"plasma_frequency_eV": 2.81, "rms_fermi_velocity_1e5_m_per_s": 3.71, "resistivity_times_mean_free_path_1e-16_ohm_m2": 23.5, "lowest_plasma_frequency_eV": 1.75, "highest_plasma_frequency_eV": 3.22, "resistivity_times_mean_free_path_along_best_axis_1e-16_ohm_m2": 18.0, "resistivity_times_mean_free_path_along_worst_axis_1e-16_ohm_m2": 62.1}, "ground_state": {"method": "r²SCAN", "program": "dft", "energy_above_hull_meV_per_atom": 0, "magnetic_order": "antiferromagnetic"}, "notes_on_the_results": {"notes": ["The plasma frequency is 3.22 eV in the ab plane and 1.75 along c, with a root mean square of 2.81. On their own k-mesh, these sums have 0.38 states per eV and atom at the Fermi level.", "The resistivity times λ is 18.0 × 10⁻¹⁶ Ω m² in the ab plane and 62.1 along c, with a harmonic mean of 23.5."]}, "run_times": {"this_property": ["r²SCAN single point with band energies, 3 runs (10 atoms, 640 k-points, spin-polarised): from 25 s (bands at 99 k-points) to 55 s (bands at 320 k-points) on 16 vCPUs (AMD EPYC), summing to 1.9 min.", "BoltzTraP2, band interpolation and Boltzmann transport, 2 runs (10 atoms, 8 bands): 3 s (99 irreducible k-points) and 3 s (207 irreducible k-points) on 4 vCPUs (AMD EPYC).", "Together these used 32 vCPU-minutes."]}}